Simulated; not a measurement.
{"title": "Co-reactant's ligand exchange, on amorphous Ta₂O₅ with 4.7 OH per nm²: first TiCl₄ binds at O–H and loses Cl as HCl; and in this step H₂O replaces the grafted group's Cl with OH, releasing HCl", "sort": "co-reactant's ligand exchange", "process": "Steps of this sort occur in a co-reactant's half-cycle of atomic layer deposition. These molecules and this surface are one of many combinations that were calculated for comparison, and need not be a working process.", "equation": "O–TiCl₃* + H₂O → O–TiCl₂(OH)* + HCl", "notation": "A star marks what is bound to the surface. The atoms before a grafted atom count the surface's hydrogens that its ligands have taken, and it may be bonded to more.", "surface": "amorphous Ta₂O₅ with 4.7 OH per nm², carrying the product of O–H* + TiCl₄ → O–TiCl₃* + HCl. Its Ti atom is bonded to two O and one OH of the face's own", "molecules": ["TiCl₄, titanium tetrachloride", "H₂O, water", "HCl, hydrogen chloride"], "series": [{"series": "on several surfaces: first TiCl₄ binds at X–H and loses Cl as HCl; and in this step H₂O replaces the grafted group's Cl with OH, releasing HCl", "what_changes": "the surface", "here": "amorphous Ta₂O₅ with 4.7 OH per nm²"}, {"series": "on amorphous Ta₂O₅ with 4.7 OH per nm²: first MCl₄ binds at O–H and loses Cl as HCl; and in this step H₂O replaces the grafted group's Cl with OH, releasing HCl", "what_changes": "the central atom M", "here": "Ti"}, {"series": "on amorphous Ta₂O₅ with 4.7 OH per nm²: first TiL₄ binds at O–H and loses L as HL; and in this step H₂O replaces the grafted group's L with OH, releasing HL", "what_changes": "the ligand L", "here": "Cl"}], "method": {"slab": "The slab was cut from a glass that the learned potential PET-MAD-S 1.6 quenched from the melt, and that r²SCAN+rVV10 relaxed to zero stress. Its lower part is held, and carries three split water molecules. That potential placed the water, and annealed the slab, and r²SCAN+rVV10 then chose among several forms. This is one patch of 1.3 nm² of one glass, whose sites differ from each other and from other patches'. For this record DFT relaxed all but the 49 held atoms of the slab's 105 (Ta₂₄TiH₁₁O₆₆Cl₃), in a periodic cell of 11.13 by 11.42 Å at 92° (1.27 nm²) that is 30 Å high. Any DFT that went into making the slab beforehand, as for its lattice constants, was done in our DFT code, another plane-wave PAW code.", "dft": "Plane-wave PAW DFT in VASP 6.6.1, with a cutoff of 500 eV, the Γ point alone, Gaussian smearing of 0.01 eV and a dipole correction. Each gas is one molecule in a box, at the same cutoff. The PAW datasets are VASP's Cl_h, H_GW, O_GW_new, Ta_sv_GW and Ti_sv_GW, whose projectors are applied in real space on slabs. Structures were converged on r²SCAN+rVV10's own forces, to 0.03 eV/Å unless a doubt says otherwise, by our optimiser, in which a learned potential only chooses the next point. Each energy is then a single point from a fresh start, with its total moment held at a whole number. Where a closed shell on a slab had orbitals that polarise easily, or a narrow gap, a start with opposed moments was tried too, and a triplet if that won, if the gap was narrow or, in r²SCAN+rVV10, if one atom had filled and empty levels close together. A molecule with a small gap was tried at other total moments. Other methods began from r²SCAN+rVV10's moments, and on a slab kept an open shell's total. The lowest state is given, and that search can miss a lower one. The values in HSE06-D3(BJ), rev-vdW-DF2 and RPBE are such single points on r²SCAN+rVV10's structures, and not those methods' own minima or saddles. RPBE has no dispersion term, so can put a state that dispersion binds, as it does a large adsorbed molecule, far too high. Short launches in RPBE start each run, seed its spins, and print the charges of r²SCAN+rVV10's orbitals, which they then hold still. Their energies and forces, of which VASP can warn, aren't used.", "search": "Paths were searched with the potential PET-MAD (PET-MAD-S 1.6, learned from r²SCAN without spin), with D3(BJ) added. From 11 choices of reacting atoms it relaxed 224 poses with the bonds half made, tried to climb from 34 of them to saddles, and drove the bonds from 20 other starts, and found 14 paths, repeats included. The choices were of these sorts: at the grafted Ti, with the molecule's hydrogen going straight to the Cl; at the grafted Ti, with the molecule's proton passed on by an OH bonded to one Ta; at the grafted Ti, with the molecule's proton passed on by an OH bonded to one Ta and one Ti; at the grafted Ti, with the molecule's proton passed on by an OH bonded to two Ta. A second learned potential made 189 further searches for saddles and relaxed 200 poses of the adsorbed gas. The path that is given began as the second potential's proposal. 8 of the lowest paths were then tried in DFT. The record gives one that runs downhill from the gas if there is one, and otherwise the lowest, preferring those without side reactions. Each saddle has a negative curvature in DFT, and was followed down on both sides. A lower path, or another reaction altogether, may exist. Any barrier between the gas and the path's start wasn't searched for in DFT.", "zero_point_terms": "They are harmonic, from the vibrations of 11 atoms at and around the reacting bonds, with all the others held. Each is for r²SCAN+rVV10's own states, and needn't suit a method whose value is between others. DFT's are from central differences of 0.03 Å, which soften the turning of an X–H, so that a free H₂'s or HF's reads up to about 200i cm⁻¹. "}, "known_errors": ["This sort of step missed our check against measurements. Against 4 measured apparent activation energies, of silanes with silica's OH and of water with Al–CH₃, with zero-point terms added, r²SCAN+rVV10 was off by 0.27 eV on average (31% of their mean size), and too low in 2. On the same structures the error was 0.26 eV (30%) in HSE06-D3(BJ), 0.28 eV (33%) in rev-vdW-DF2, 0.48 eV (56%) in RPBE. Of 5 differences over 0.3 eV between those cases, r²SCAN+rVV10 had the right sign in 3, and was off by 0.45 eV (55%) on average. One reference was measured in supercritical CO₂, and one is our slope through two measured rates. No barrier of a metal precursor, or on a nitride, was checked. As a rough test of energies, one molecule's ligand exchanges in r²SCAN+rVV10 released this share of a whole cycle's measured heat, which includes the film's condensation: 72% for Al₂O₃. These checks, and any counts of repeated searches, are from calculations in our DFT code, another code. On our DFT code's structures for 81 cases, VASP's barriers and energies differed from that code's by a mean 0.016 eV in r²SCAN+rVV10 (1.4% of their mean size), by 0.009 eV or less in HSE06-D3(BJ) and RPBE (under 1%), and by 0.031 eV in rev-vdW-DF2 (3%). In the 38 quickest of 64 cases that were repeated whole, r²SCAN+rVV10's values differed by a median 0.013 eV (1%). But three of those searches ended with another path or site, and had values up to fourfold, or 1.5 eV, apart.", "In 97 random steps of this kind, searched with one potential, a second search with twice the tries found a path more than 0.1 eV lower, or one with no barrier, in 16, where barriers averaged 0.9 eV. Three slower ones hadn't ended, and neither search can find a mechanism that wasn't among its routes.", "In our DFT code, a finer k-mesh moved barriers and reaction energies by under 0.01 eV on average (under 1%), and by 0.17 eV at most.", "Energies are electronic ones, extrapolated to no smearing, with no zero-point, thermal or entropy terms and no spin–orbit coupling. They hold for this slab and coverage, and the slab's size wasn't varied for this case."], "doubts": ["Some of these results are doubtful; see the notes after them."], "reacting_bonds": {"site_and_mechanism": "at the grafted Ti, with the molecule's hydrogen going straight to the Cl", "bonds_to_form": ["H107–Cl105", "Ti102–O106"], "bonds_to_break": ["O106–H107"], "bonds_free_to_break_or_stay": ["Ti102–Cl105"]}, "outcome": "Two saddles were found on the path. The path's largest rise is from the adsorbed complex to the products apart.", "values": [{"quantity": "barrier", "definition": "The energy of saddle 1 less that of the adsorbed complex. It's the path's largest rise from a minimum to a later saddle. The path itself starts 0.46 eV above the latter, and no barrier between those two was calculated.", "eV": {"r²SCAN+rVV10": 1.02, "HSE06-D3(BJ)": 0.97, "rev-vdW-DF2": 0.9, "RPBE": 0.71}, "agreement": "The slab's 3 methods with dispersion span 0.12 eV, or 12% of r²SCAN+rVV10's value.", "zero_point_term_to_add_eV": {"r²SCAN+rVV10": -0.03}}, {"quantity": "saddle's energy from the gas", "definition": "The energy of saddle 1 less that of the reactants apart. It's negative where the saddle lies below the gas's level.", "eV": {"r²SCAN+rVV10": 0.06, "HSE06-D3(BJ)": 0.09, "rev-vdW-DF2": 0.09, "RPBE": 0.34}, "agreement": "The slab's 3 methods with dispersion agree on the sign, and span 0.03 eV. RPBE, without dispersion, has the same sign as r²SCAN+rVV10.", "zero_point_term_to_add_eV": {"r²SCAN+rVV10": 0.08}}, {"quantity": "reverse barrier, out of an earlier well", "definition": "The energy of saddle 1 less that of intermediate 1. It's the largest such rise on the way back from the path's end. Intermediate 1 comes before the step's own change is complete, and from the path's end back to it the largest rise is only 0.00 eV in r²SCAN+rVV10.", "eV": {"r²SCAN+rVV10": 0.56, "HSE06-D3(BJ)": 0.49, "rev-vdW-DF2": 0.48, "RPBE": 0.35}, "agreement": "The slab's 3 methods with dispersion span 0.08 eV, or 14% of r²SCAN+rVV10's value.", "zero_point_term_to_add_eV": {"r²SCAN+rVV10": 0.0}}, {"quantity": "largest rise", "definition": "Each method's own largest rise from one state to a later one, between the reactants and the products, among the states that it calculated. In r²SCAN+rVV10 it's from the adsorbed complex to the products apart.", "eV": {"r²SCAN+rVV10": 1.19, "HSE06-D3(BJ)": 1.19, "rev-vdW-DF2": 1.03, "RPBE": 0.71}, "agreement": "The slab's 3 methods with dispersion span 0.16 eV, or 13% of r²SCAN+rVV10's value.", "zero_point_term_to_add_eV": {"r²SCAN+rVV10": -0.17}}, {"quantity": "adsorption energy", "definition": "The energy of the adsorbed complex less that of the reactants apart. It's negative where the gas binds, before it reacts. Only places near the reacting sites were searched.", "eV": {"r²SCAN+rVV10": -0.95, "HSE06-D3(BJ)": -0.88, "rev-vdW-DF2": -0.82, "RPBE": -0.37}, "agreement": "The slab's 3 methods with dispersion agree on the sign, and span 0.13 eV, or 14% of r²SCAN+rVV10's value. RPBE, without dispersion, has the same sign as r²SCAN+rVV10.", "zero_point_term_to_add_eV": {"r²SCAN+rVV10": 0.11}}, {"quantity": "reaction energy", "definition": "The energy of the products apart less that of the reactants apart. It's negative where the step releases energy. The surface after was relaxed from this path's end, and may not be in its lowest form.", "eV": {"r²SCAN+rVV10": 0.23, "HSE06-D3(BJ)": 0.31, "rev-vdW-DF2": 0.22, "RPBE": 0.15}, "agreement": "The slab's 3 methods with dispersion agree on the sign, and span 0.09 eV, or 39% of r²SCAN+rVV10's value. RPBE, without dispersion, has the same sign as r²SCAN+rVV10.", "zero_point_term_to_add_eV": {"r²SCAN+rVV10": -0.06}}, {"quantity": "reaction energy to the lowest product found", "definition": "The same equation's energy, to the lowest product of a separate search over sites and conformers, which a learned potential proposed and DFT relaxed. No path to that product was calculated. This case's series take this value. Its route or site, before it relaxed: at the grafted Ti, with the molecule's proton passed on by an OH bonded to two Ta. In it O79 is bonded to H107, Ta62 and Ta77; Ti102 is bonded to O106, O84, O100, Cl103, O64 and Cl105; O106 is bonded to H108 and Ti102; H107 is bonded to O79.", "eV": {"r²SCAN+rVV10": 0.0, "HSE06-D3(BJ)": 0.09, "rev-vdW-DF2": 0.03, "RPBE": 0.05}, "agreement": "The slab's 3 methods with dispersion span 0.09 eV."}, {"quantity": "reaction energy before anything leaves", "definition": "The energy of the path's end less that of the reactants apart.", "eV": {"r²SCAN+rVV10": -0.25, "HSE06-D3(BJ)": -0.17, "rev-vdW-DF2": -0.23, "RPBE": 0.0}, "agreement": "The slab's 3 methods with dispersion agree on the sign, and span 0.08 eV, or 32% of r²SCAN+rVV10's value.", "zero_point_term_to_add_eV": {"r²SCAN+rVV10": -0.02}}, {"quantity": "desorption energy of what leaves", "definition": "The energy of the products apart less that of the path's end. It includes the surface's relaxation afterwards, and no barrier to it was searched for.", "eV": {"r²SCAN+rVV10": 0.48, "HSE06-D3(BJ)": 0.48, "rev-vdW-DF2": 0.45, "RPBE": 0.16}, "agreement": "The slab's 3 methods with dispersion agree on the sign, and span 0.03 eV, or 6% of r²SCAN+rVV10's value. RPBE, without dispersion, has the same sign as r²SCAN+rVV10.", "zero_point_term_to_add_eV": {"r²SCAN+rVV10": -0.04}}], "rate_constants": {"about": "log₁₀ of rates in s⁻¹ over one saddle at one site, by harmonic transition-state theory. Each takes its method's energies, and r²SCAN+rVV10's quantum vibrations of the atoms that the zero-point terms cover, with those under 50 cm⁻¹ raised to that. The spread is that of the methods with dispersion. It isn't the whole error, since tunnelling, other paths, anharmonic motion and the other atoms' entropy are left out. None is given where a barrier is too low for the theory, or from a molecule that the method binds by under 3kT. They haven't been checked against measurements, and aren't rates of growth or etching.", "tables": [{"of": "From the gas over saddle 1. It's for a free site and an ideal gas at 1 Torr, and holds while adsorbed molecules mostly desorb again. None is given where they would mostly fill the site. The products lie above this saddle, so the whole step can be far slower.", "rates": [{"celsius": 100, "log10_per_second": {"r²SCAN+rVV10": null, "HSE06-D3(BJ)": null, "rev-vdW-DF2": 0.1, "RPBE": -3.3}}, {"celsius": 200, "log10_per_second": {"r²SCAN+rVV10": 0.8, "HSE06-D3(BJ)": 0.5, "rev-vdW-DF2": 0.5, "RPBE": -2.2}, "spread_in_decades": 0.3}, {"celsius": 300, "log10_per_second": {"r²SCAN+rVV10": 1.0, "HSE06-D3(BJ)": 0.8, "rev-vdW-DF2": 0.8, "RPBE": -1.4}, "spread_in_decades": 0.2}, {"celsius": 400, "log10_per_second": {"r²SCAN+rVV10": 1.2, "HSE06-D3(BJ)": 1.0, "rev-vdW-DF2": 1.1, "RPBE": -0.8}, "spread_in_decades": 0.2}]}, {"of": "From the adsorbed complex over saddle 1. The molecule can desorb instead, so this doesn't rank gases by how readily they react. The products lie above this saddle, so the whole step can be far slower.", "rates": [{"celsius": 100, "log10_per_second": {"r²SCAN+rVV10": -1.1, "HSE06-D3(BJ)": -0.4, "rev-vdW-DF2": 0.5, "RPBE": 3.1}, "spread_in_decades": 1.6}, {"celsius": 200, "log10_per_second": {"r²SCAN+rVV10": 1.8, "HSE06-D3(BJ)": 2.3, "rev-vdW-DF2": 3.0, "RPBE": 5.1}, "spread_in_decades": 1.2}, {"celsius": 300, "log10_per_second": {"r²SCAN+rVV10": 3.6, "HSE06-D3(BJ)": 4.1, "rev-vdW-DF2": 4.6, "RPBE": 6.3}, "spread_in_decades": 1.0}, {"celsius": 400, "log10_per_second": {"r²SCAN+rVV10": 4.9, "HSE06-D3(BJ)": 5.3, "rev-vdW-DF2": 5.8, "RPBE": 7.2}, "spread_in_decades": 0.9}]}, {"of": "Backwards from intermediate 1 over saddle 1.", "rates": [{"celsius": 100, "log10_per_second": {"r²SCAN+rVV10": 4.8, "HSE06-D3(BJ)": 5.8, "rev-vdW-DF2": 5.8, "RPBE": null}, "spread_in_decades": 1.0}, {"celsius": 200, "log10_per_second": {"r²SCAN+rVV10": 6.4, "HSE06-D3(BJ)": 7.2, "rev-vdW-DF2": 7.2, "RPBE": null}, "spread_in_decades": 0.8}, {"celsius": 300, "log10_per_second": {"r²SCAN+rVV10": 7.5, "HSE06-D3(BJ)": 8.1, "rev-vdW-DF2": 8.2, "RPBE": null}, "spread_in_decades": 0.7}, {"celsius": 400, "log10_per_second": {"r²SCAN+rVV10": 8.2, "HSE06-D3(BJ)": 8.8, "rev-vdW-DF2": 8.8, "RPBE": null}, "spread_in_decades": 0.6}]}]}, "notes": ["Where two minima follow each other on the path, the saddle between them wasn't located. They can differ in conformation or in bonding.", "HSE06-D3(BJ)'s exact exchange is on VASP's coarser grid (PRECFOCK = Fast). "], "states": {"about": "All of these are r²SCAN+rVV10's, unless a key names another method. An atom's number is its place in the cell, and a bonded neighbour is any atom within about 1.3 times the sum of the covalent radii, which at a saddle can be a mere contact. Energies count from the surface before the step, with any arriving gas far away. An imaginary wavenumber is from DFT's curvature along a direction that the optimiser's model gave, so its size is roughly a lower limit. Stiff vibrations are the harmonic ones above 1300 cm⁻¹, of the atoms around the reacting bonds alone. A slab's gap and edges are those of the whole thin slab at its k-points, surface states and underside included, so they aren't the material's own. Where a molecule has no bound empty level, its LUMO is a state of its box. The dipole is the whole cell's, and is positive where its positive end is on top. Bader's charges are from VASP's smooth valence density, in basins that critic2 found, and in tests lay up to 0.23 e from those of our DFT code (about 6% of Si's, and 10% of H's). ", "in_order": [{"state": "the surface before the step", "is": "a minimum", "lengths_Å": {"Ti102–Cl105": 2.29}, "stiff_vibrations_per_cm": [3386], "bonded_neighbours_Å": {"Ti102": "O84 1.96, O100 2.01, O64 2.31, Cl103 2.22, Cl104 2.28, Cl105 2.29", "Cl105": "Ti102 2.29"}, "bader_charges_e": {"Ti102": 2.19, "Cl105": -0.59}, "gap_eV": {"r²SCAN+rVV10": 3.11, "HSE06-D3(BJ)": 4.32}, "band_edges_from_the_vacuum_eV": {"r²SCAN+rVV10": {"highest_filled": -7.73, "lowest_empty": -4.62}, "HSE06-D3(BJ)": {"highest_filled": -8.5, "lowest_empty": -4.18}}, "dipole_e_Å": -0.43}, {"state": "the arriving gas", "is": "a molecule of H₂O", "lengths_Å": {"O106–H107": 0.96}, "stiff_vibrations_per_cm": [1629, 3778, 3882], "bonded_neighbours_Å": {"O106": "H107 0.96, H108 0.96", "H107": "O106 0.96"}, "bader_charges_e": {"O106": -1.25, "H107": 0.62}, "homo_lumo_gap_eV": {"r²SCAN+rVV10": 7.19, "HSE06-D3(BJ)": 7.95}}, {"state": "the adsorbed complex", "is": "a minimum off the path, the lowest that was found with the gas whole, which may lie at another site", "energy_eV": -0.95, "lengths_Å": {"O106–H107": 0.97, "O106–Ta60": 2.3, "H108–Ta60": 2.8}, "stiff_vibrations_per_cm": [1586, 3400, 3715, 3820], "bonded_neighbours_Å": {"Ta60": "O50 1.88, O78 1.92, O69 1.95, O53 1.97, O70 2.01, O106 2.30", "O106": "H107 0.97, H108 0.97, Ta60 2.30", "H107": "O106 0.97", "H108": "O106 0.97"}, "bader_charges_e": {"Ta60": 2.97, "O106": -1.33, "H107": 0.71, "H108": 0.69, "sum over the atoms from the gas": 0.07}, "gap_eV": {"r²SCAN+rVV10": 3.05, "HSE06-D3(BJ)": 4.26}, "dipole_e_Å": -0.26, "other_bonds_since_the_reactants": "Ta60–O106 formed"}, {"state": "the path's start", "is": "a minimum", "energy_eV": -0.49, "lengths_Å": {"H107–Cl105": 2.25, "Ti102–O106": 3.91, "O106–H107": 0.97, "Ti102–Cl105": 2.37}}, {"state": "saddle 1", "is": "a saddle", "energy_eV": 0.06, "lengths_Å": {"H107–Cl105": 2.02, "Ti102–O106": 3.17, "O106–H107": 0.99, "Ti102–Cl105": 4.11}, "angles_deg": {"O106–H107–Cl105": 164, "Ti102–Cl105–H107": 54, "H107–O106–Ti102": 90, "Cl105–Ti102–O106": 46}, "stiff_vibrations_per_cm": [1633, 3254, 3633, 3799], "bonded_neighbours_Å": {"Ti102": "O84 1.76, O100 1.99, O64 2.10, Cl104 2.24, Cl103 2.25", "Cl105": "Ta72 2.49", "O106": "H108 0.96, H107 0.99", "H107": "O106 0.99"}, "bader_charges_e": {"Ti102": 2.18, "Cl105": -0.68, "O106": -1.32, "H107": 0.67}, "gap_eV": {"r²SCAN+rVV10": 2.88, "HSE06-D3(BJ)": 4.11}, "dipole_e_Å": -0.14, "other_bonds_since_the_reactants": "Ta72–Cl105 formed"}, {"state": "intermediate 1", "is": "a minimum", "energy_eV": -0.5, "lengths_Å": {"H107–Cl105": 1.87, "Ti102–O106": 2.12, "O106–H107": 1.01, "Ti102–Cl105": 4.43}, "stiff_vibrations_per_cm": [1608, 2915, 3384, 3791], "bonded_neighbours_Å": {"Ti102": "O84 1.82, O100 2.00, O106 2.12, O64 2.22, Cl103 2.25, Cl104 2.25", "Cl105": "Ta72 2.52", "O106": "H108 0.96, H107 1.01, Ti102 2.12", "H107": "O106 1.01"}, "bader_charges_e": {"Ti102": 2.23, "Cl105": -0.66, "O106": -1.28, "H107": 0.65}, "gap_eV": {"r²SCAN+rVV10": 2.99, "HSE06-D3(BJ)": 4.22}, "dipole_e_Å": -0.18, "other_bonds_since_the_reactants": "Ta72–Cl105 formed"}, {"state": "intermediate 2", "is": "a minimum", "energy_eV": -0.26, "lengths_Å": {"H107–Cl105": 1.66, "Ti102–O106": 1.98, "O106–H107": 1.11, "Ti102–Cl105": 4.29}}, {"state": "saddle 2", "is": "a saddle", "energy_eV": -0.25, "lengths_Å": {"H107–Cl105": 1.41, "Ti102–O106": 1.89, "O106–H107": 1.39, "Ti102–Cl105": 4.24}, "angles_deg": {"O106–H107–Cl105": 178, "Ti102–Cl105–H107": 20, "H107–O106–Ti102": 127, "Cl105–Ti102–O106": 31}, "stiff_vibrations_per_cm": [1373, 3311, 3726], "bonded_neighbours_Å": {"Ti102": "O106 1.89, O84 1.97, O100 2.02, O64 2.31, Cl103 2.23, Cl104 2.26", "Cl105": "H107 1.41", "O106": "H108 0.97, Ti102 1.89", "H107": "Cl105 1.41"}, "bader_charges_e": {"Ti102": 2.24, "Cl105": -0.52, "O106": -1.19, "H107": 0.49}, "gap_eV": {"r²SCAN+rVV10": 3.26, "HSE06-D3(BJ)": 4.44}, "dipole_e_Å": -0.65}, {"state": "the path's end", "is": "a minimum", "energy_eV": -0.25, "lengths_Å": {"H107–Cl105": 1.38, "Ti102–O106": 1.88, "O106–H107": 1.46, "Ti102–Cl105": 4.26}, "stiff_vibrations_per_cm": [1644, 3347, 3732], "bonded_neighbours_Å": {"Ti102": "O106 1.88, O84 1.98, O100 2.02, O64 2.31, Cl103 2.23, Cl104 2.26", "Cl105": "H107 1.38", "O106": "H108 0.97, Ti102 1.88", "H107": "Cl105 1.38"}, "bader_charges_e": {"Ti102": 2.24, "Cl105": -0.5, "O106": -1.19, "H107": 0.47}, "gap_eV": {"r²SCAN+rVV10": 3.26, "HSE06-D3(BJ)": 4.46}, "dipole_e_Å": -0.61}, {"state": "the surface after the step", "is": "a minimum", "lengths_Å": {"Ti102–O106": 1.79}, "stiff_vibrations_per_cm": [3378, 3744], "bonded_neighbours_Å": {"Ti102": "O106 1.79, O100 2.03, O84 2.09, O64 2.24, Cl103 2.25, Cl104 2.30", "O106": "H108 0.97, Ti102 1.79"}, "bader_charges_e": {"Ti102": 2.24, "O106": -1.15}, "gap_eV": {"r²SCAN+rVV10": 3.29, "HSE06-D3(BJ)": 4.49}, "band_edges_from_the_vacuum_eV": {"r²SCAN+rVV10": {"highest_filled": -7.74, "lowest_empty": -4.46}, "HSE06-D3(BJ)": {"highest_filled": -8.5, "lowest_empty": -4.01}}, "dipole_e_Å": -0.45}, {"state": "the leaving gas", "is": "a molecule of HCl", "lengths_Å": {"H107–Cl105": 1.28}, "stiff_vibrations_per_cm": [2972], "bonded_neighbours_Å": {"Cl105": "H107 1.28", "H107": "Cl105 1.28"}, "bader_charges_e": {"Cl105": -0.29, "H107": 0.29}, "homo_lumo_gap_eV": {"r²SCAN+rVV10": 7.8, "HSE06-D3(BJ)": 8.31}}]}, "structures": {"about": "Positions in Å of the reacting groups and the atoms that hold them, with the vacuum along +z. The slab is periodic in its plane, so two bonded atoms may be printed a cell apart. The minima and saddles are r²SCAN+rVV10's.", "the path's start": "O64 5.70 7.25 15.41; Ta72 7.95 3.72 15.84; O84 5.40 9.57 16.29; O100 3.71 7.95 16.98; Ti102 5.61 8.17 17.53; Cl103 5.03 9.06 19.51; Cl104 7.86 8.23 17.89; Cl105 5.61 5.89 18.18; O106 2.56 5.85 18.32; H107 3.43 5.64 18.69; H108 1.93 5.94 19.04", "saddle 1": "O64 5.61 7.15 15.50; Ta72 8.11 3.81 16.05; O84 5.40 9.60 16.24; O100 3.63 7.94 16.89; Ti102 5.56 8.21 17.31; Cl103 5.00 8.84 19.40; Cl104 7.71 7.83 17.79; Cl105 6.89 4.42 18.14; O106 4.11 5.43 17.79; H107 4.99 4.96 17.78; H108 3.74 5.22 18.66", "saddle 2": "O64 5.69 7.22 15.35; Ta72 7.96 3.65 15.85; O84 5.25 9.52 16.29; O100 3.54 7.75 16.77; Ti102 5.40 7.99 17.52; Cl103 4.78 8.94 19.43; Cl104 7.63 8.01 17.88; Cl105 6.70 4.68 19.82; O106 5.27 6.15 17.91; H107 5.97 5.44 18.87; H108 4.70 5.54 17.42", "the path's end": "O64 5.69 7.22 15.35; Ta72 7.97 3.65 15.85; O84 5.26 9.52 16.29; O100 3.55 7.75 16.78; Ti102 5.42 7.98 17.52; Cl103 4.79 8.93 19.44; Cl104 7.65 8.03 17.88; Cl105 6.75 4.70 19.88; O106 5.30 6.15 17.91; H107 6.03 5.43 18.94; H108 4.75 5.53 17.41"}, "notes_on_the_results": {"doubts": ["The path's start lies 0.46 eV above the adsorbed complex. No path up to it was converged, so a higher saddle may lie there. Or a much easier way may start from that complex.", "In the adsorbed complex, from which the barrier counts, the gas is bonded to Ta60 and not to the reacting site. It binds there by 0.95 eV in r²SCAN+rVV10, so much of that value may be its release, and not the reaction's own barrier."]}, "run_times": ["search for the lowest product with the learned potential PET-MAD and D3(BJ), 2 runs (107 to 108 atoms): 336 to 475 s each on 16 vCPUs (AMD EPYC, Intel Xeon).", "first guesses at the step's saddles with the learned potential PET-MAD and D3(BJ), 2 runs (107 to 108 atoms): 410 to 534 s each on 16 vCPUs (AMD EPYC).", "relaxations with a learned potential, and not DFT, 3 runs (105 to 108 atoms): 14 to 60 s each on one shared H100.", "checks of the proposed structures with the learned potential PET-MAD and D3(BJ), 3 runs (107 to 108 atoms): 45 to 689 s each on 8 vCPUs (AMD EPYC).", "r²SCAN+rVV10 relaxation in VASP, with the learned potential PET-MAD choosing the steps, 16 runs (102 to 108 atoms): 423 to 1,501 s each on 32 vCPUs (AMD EPYC, Intel Xeon).", "r²SCAN+rVV10 single point in VASP, after a rough start in RPBE, 22 runs (102 to 108 atoms): 278 to 1,695 s each on 32 vCPUs (AMD EPYC, Intel Xeon).", "r²SCAN+rVV10 relaxation of a molecule in VASP, with the learned potential PET-MAD choosing the steps, 3 runs (2 to 5 atoms): 44 to 191 s each on 8 vCPUs (AMD EPYC, Intel Xeon).", "r²SCAN+rVV10 single point of a molecule in VASP, after a rough start in RPBE, 3 runs (2 to 5 atoms): 74 to 210 s each on 8 vCPUs (AMD EPYC, Intel Xeon).", "search for the step's paths with the learned potential PET-MAD and D3(BJ) (108 atoms): 5,180 s on 16 vCPUs (Intel Xeon).", "searches for saddles and their ends with a learned potential, and not DFT, 3 runs (108 atoms): 45 to 332 s each on one shared H100.", "turning groups about their bonds, with no energies: 3 s on 4 vCPUs (Intel Xeon).", "r²SCAN+rVV10 search for saddles and their ends in VASP, with the learned potential PET-MAD choosing the steps (108 atoms): 12,467 s on 32 vCPUs (AMD EPYC).", "rev-vdW-DF2 single point in VASP, after a rough start in RPBE, 8 runs (105 to 108 atoms): 412 to 1,791 s each on 16 vCPUs (AMD EPYC, Intel Xeon).", "RPBE single point in VASP, after a rough start in RPBE, 8 runs (105 to 108 atoms): 249 to 1,420 s each on 16 vCPUs (AMD EPYC, Intel Xeon).", "HSE06-D3(BJ) single point in VASP, after a rough start in RPBE, 8 runs (105 to 108 atoms): 1,643 to 11,953 s each on 32 vCPUs (AMD EPYC, Intel Xeon).", "rev-vdW-DF2 single point of a molecule in VASP, after a rough start in RPBE, 2 runs (2 to 3 atoms): 31 to 35 s each on 8 vCPUs (AMD EPYC).", "RPBE single point of a molecule in VASP, after a rough start in RPBE, 2 runs (2 to 3 atoms): 17 to 18 s each on 8 vCPUs (AMD EPYC).", "HSE06-D3(BJ) single point of a molecule in VASP, after a rough start in RPBE, 2 runs (2 to 3 atoms): 25 to 26 s each on 8 vCPUs (AMD EPYC).", "r²SCAN+rVV10 force constants by finite differences in VASP, 7 runs (105 to 108 atoms): 6,995 to 11,082 s each on 32 vCPUs (AMD EPYC, Intel Xeon).", "r²SCAN+rVV10 force constants by finite differences in VASP, 2 runs (2 to 3 atoms): 241 to 363 s each on 8 vCPUs (AMD EPYC)."]}